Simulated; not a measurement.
{"formula": "Zr2NiRu", "space_group": "P4/mmm", "property": "magnetic ground state among collinear orders", "method": {"name": "r²SCAN", "program": "dft", "known_error": "On metals of V to Ni other than oxides and halides in our tests, it told rightly whether a magnet has a net moment or is an antiferromagnet in 82 of 96, made strong magnets' net moments 14% too large on average, and gave moments to 13 of 22 that have no magnetic order. Its competing phases and elements may have used any of our builds. Put on one zero, their energies agreed within 0.13 meV per atom in nine of ten, but about one magnetic run in fifty ended in another state."}, "notes": ["The moments are spins alone, and a site's is that within a sphere whose radius is about 0.4 of its atom's shortest bond.", "Plain r²SCAN's moments in the antiferromagnetic metals that we tested were about right where the measured ones are large, but 1 to 2 μB too high where those are about 2 μB or less. Plain r²SCAN also gives moments, small or large, to many metals that have no magnetic order."], "caution": "Some of these results are doubtful; see the notes after them.", "structure": {"cell": {"a": 3.243, "c": 6.422}, "sites": [["Zr", "2g", 0, 0, 0.2458], ["Ni", "1c", 0.5, 0.5, 0], ["Ru", "1d", 0.5, 0.5, 0.5]], "relaxed_in": "r²SCAN", "starting_structure": "a calculated one from the Alexandria database"}, "values": {"magnetic_order": "antiferromagnetic", "kind_of_order_is_decided_in_this_method": true, "net_moment_μB_per_formula_unit": 0.0, "site_moments_μB": {"Ni": [0.59, -0.59]}, "list_of_orders": [{"order": "the ground state's order (spins opposed in all of the Ni–Ni pairs at 3.23 Å)", "energy_meV_per_magnetic_atom": -11.9}, {"order": "spins opposed in half of the Ni–Ni pairs at 3.23 Å (0.2 μB on Ni)", "energy_meV_per_magnetic_atom": -1.6}, {"order": "no moments", "energy_meV_per_magnetic_atom": 0}]}, "ground_state": {"method": "r²SCAN", "program": "dft", "energy_above_hull_meV_per_atom": 84}, "notes_on_the_results": {"notes": ["By their coarse meshes of k-points, the list's energies can be several meV off.", "Spins are opposed in all of the Ni–Ni pairs at 3.24 Å and in none at 4.59 Å. The spins form alternating (111) layers, 2.2 Å apart. Only some starts reach its moments, and DFT often gives such a metal moments that the real one lacks, so this one's may not be real.", "This is the lowest state found from nine collinear starts. The list's distances and energies, per Ni, are from rougher runs with fewer k-points, on the structure relaxed from parallel spins. With the two compared states relaxed and with the full k-points, this state lies 15.2 meV per Ni below the state without moments."]}}